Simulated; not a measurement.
{"what": "Modifying a surface, as before an etch: added O, on bare NiSi(010), in the setting Pnma, whose b is the shortest axis", "coverage": "1 O atom in the cell, which is 0.9 per nm², or 1/4 for each (1×1) cell of the unreconstructed face", "series": "The coverage changes, through 1, 4, 8, 12, 16, 24 and 32 in the cell.", "method": "Plane-wave PAW DFT in our DFT code, with a smooth cutoff centred on 570 eV, a shifted 3×3 mesh, a dipole correction, and Gaussian smearing of 0.2 eV, extrapolated to zero. Slabs and gases were relaxed in r²SCAN+rVV10. RPBE and rev-vdW-DF2 are single points on the r²SCAN+rVV10 structures and lattice, and of those only rev-vdW-DF2 has dispersion. The cell keeps the untreated lattice, so a modified layer can be strained. Energies have no zero-point, thermal or spin–orbit terms, and none is a barrier. Each slab's energy had a search for lower electronic states, spin-polarised ones included. Each gas is the lowest of a few shapes, in each functional's own lowest spin, which needn't be the measured ground state.", "starting_surface": "Ni₄₀Si₄₀, over 112.9 Å². The slab was cut from the bulk crystal, with 5 atomic layers. The lowest 2 are held at the bulk's places. This five-layer slab takes a (1×2) distortion of up to 0.5 Å, which is calculated and not a measured one, and an adsorbate can change it.", "search": "Basin hopping with short anneals, on the learned potentials PET-MAD-XS and PET-MAD-S (1.6), which have no spin, tried 4,385 structures, with the added atoms on the surface, in its bonds and beneath it. The lowest structures with other added elements were also tried here, first on a learned potential. The surface's own atoms could move, but none was added or lost. A structure didn't count if a molecule had come off, if two like added atoms had bonded, if one lay among the held atoms, or if it stood over 6 Å above the starting top. DFT calculated 13 of them and relaxed 6, with PET-MAD-S choosing the optimiser's steps. DFT ranked them without spin, apart from the few that had a search for lower states, and then tried 5 of the others again with spin. The lowest in this cell needn't be the real surface's form, nor one that it can reach.", "known_errors": "This surface's values haven't been checked against measurements. On elemental metals, r²SCAN+rVV10 overbound 14 measured adatoms by a mean 12% of their bonds (0.41 eV), and RPBE erred by 5%. Against nine measured enthalpies of reactions among main-group gases, the bare electronic energies were off by a mean 2% (0.16 eV) in r²SCAN+rVV10, 8% in RPBE, 5% in rev-vdW-DF2 and 2% in HSE06. Against four of tungsten's fluorides, which also lack spin–orbit coupling, r²SCAN+rVV10 overbound by a mean 7% (0.9 eV). Removal energies haven't been checked against measurements, and aren't etch rates. They can jump by several eV between coverages, with how well the hole heals. Of about 1,600 whose remaining atoms another calculation also reached, a fifth were over 10% lower with the rest in its lowest known form. RPBE's removal energies can be far below the others'. In one test each on Si, TiN and HfO₂, relaxing the slabs in RPBE at its own volume raised them by 1, 5 and 19% (up to 0.65 eV), which closed under a fifth of that difference. A second search, twice as hard and from another seed, ended over 0.05 eV a cell above or below the first in 3 of 78 plain overlayers, and in 33 of 76 rebuilt layers. Those 33 differed by a median 3% of the mean reaction energy (0.04 eV), and four by over 10%. On the same structures and one k-point, VASP differed from our DFT code by a mean 0.7% in both 173 reaction energies (0.01 eV) and 100 removal energies (0.03 eV). Lower structures can still have been missed. A rebuilt layer's shift of levels depends on the structure that its search ended in, which all the methods share. In 76 such layers a second search moved it by a mean 22% (0.24 eV) in r²SCAN+rVV10, and by up to 2 eV, with a change of sign. It moved 78 plain overlayers' shifts by a mean 4%, and seven of those by 0.05 to 0.5 eV.", "lowest_structure_in_r²SCAN+rVV10": "Back bonds broken in the cell: 8. Added atoms that lie beneath a neighbour: 0. Atoms other than H, N, O, S and halogens that lie over 1.2 Å from the starting places that they best match: 1 Ni (up to 2.3 Å) and 1 Si (up to 2.2 Å). New bonds among the surface's own atoms: 1 Ni–Ni, 1 Si–Si and 3 Ni–Si.", "reaction_energies_eV (negative is downhill)": [{"reaction": "1/2 O₂(g) → O(surface)", "mean_from_the_starting_surface": {"r²SCAN+rVV10": -3.77, "RPBE": -3.0, "rev-vdW-DF2": -3.53}, "methods_on_its_sign": "they agree"}, {"reaction": "O(g) → O(surface)", "mean_from_the_starting_surface": {"r²SCAN+rVV10": -6.61, "RPBE": -5.89, "rev-vdW-DF2": -6.61}, "methods_on_its_sign": "they agree"}, {"reaction": "H₂O(g) → O(surface) + H₂(g)", "mean_from_the_starting_surface": {"r²SCAN+rVV10": -1.29, "RPBE": -0.63, "rev-vdW-DF2": -1.11}, "methods_on_its_sign": "they agree"}], "taking_off_an_atom": {"about": "The energy to take one atom of the surface into the gas, alone or with ligands from within 5 Å. PET-MAD-S ranked up to 12 unlike atoms that have enough within that reach, mostly with only their own and the nearest others, and DFT relaxed what the easiest of those left behind. That had no further search, so each value is an upper bound on its reaction's energy in this cell. A lone atom was taken from a modified site. Bonds and moves are net changes, since a like atom can drop into the hole. Only these products were tried.", "from_this_surface": [{"leaves_as": "NiO(g)", "its_unpaired_electrons_in_r²SCAN+rVV10": 2, "energy_eV": {"r²SCAN+rVV10": 7.83, "RPBE": 6.4, "rev-vdW-DF2": 7.36}, "methods_on_the_sign": "they agree", "bonds_cut": {"Ni–Si": 4, "Si–O": 2}, "its_ligands": "It had none of its 1 ligand, and took 1 from other atoms.", "atoms_tried": 7, "largest_move_of_the_rest_Å": 0.22}, {"leaves_as": "SiO(g)", "its_unpaired_electrons_in_r²SCAN+rVV10": 0, "energy_eV": {"r²SCAN+rVV10": 4.33, "RPBE": 3.11, "rev-vdW-DF2": 3.75}, "methods_on_the_sign": "they agree", "bonds_cut": {"Ni–Si": 3, "Si–Si": 1, "Si–O": 2}, "its_ligands": "It had none of its 1 ligand, and took 1 from other atoms.", "atoms_tried": 9, "largest_move_of_the_rest_Å": 1.04}], "from_the_starting_surface": [{"leaves_as": "Ni(g)", "its_unpaired_electrons_in_r²SCAN+rVV10": 2, "energy_eV": {"r²SCAN+rVV10": 5.79, "RPBE": 5.2, "rev-vdW-DF2": 5.89}, "methods_on_the_sign": "they agree", "bonds_cut": {"Ni–Si": 4}, "atoms_tried": 3, "largest_move_of_the_rest_Å": 0.39, "with_the_rest_in_its_lowest_known_form": {"about": "Another calculation reached a lower structure of the remaining atoms, by taking NiO off the surface with added O (1 in the cell). Getting there from this one may take several hops, which weren't calculated.", "energy_eV": {"r²SCAN+rVV10": 5.63, "RPBE": 5.11, "rev-vdW-DF2": 5.75}}}]}, "the_modified_layer": {"about": "All in r²SCAN+rVV10, as means over each group. For the surface's own atoms, two numbers are the values before and after the modification. Bonds are judged by distance. A back bond joins two of the starting surface's atoms, other than H and terminal groups, and counts as broken once it's 25% longer or another atom has gone into it. ICOHP (more negative for a stronger covalent bond, and not a bond energy) and the bond order ICOBI come from our DFT code's own, still provisional projection, and compare only between bonds of the same elements. Bader's charges are left out where their basins are in doubt. Löwdin's depend on the projection, and show only trends.", "added_atoms": [{"atoms": "1 O, bonded to 2 Si", "height_over_those_Å": 1.0, "Bader_charge_e": -1.63, "Löwdin_charge_e": -0.73, "O–Si": {"length_Å": 1.7, "ICOHP_eV": -7.43, "ICOBI": 0.71}}], "lowest_and_highest_added_atom_over_the_starting_top_Å": [1.02, 1.02], "mean_distance_to_the_nearest_like_added_atom_Å": {"O": 10.18}, "the_surface's_atoms": [{"atoms": "2 Si, bonded to 1 O of the added atoms", "rise_Å": 0.05, "Bader_charge_e": [0.3, 1.17], "change_of_Löwdin_charge_e": 0.52, "back_bonds_an_atom": {"before": 5.0, "kept": 4.0, "broken": 1.0}, "kept_back_bonds": {"to": "Ni", "length_Å": [2.386, 2.323], "ICOHP_eV": [-1.83, -2.2], "ICOBI": [0.298, 0.351]}}], "broken_back_bonds_in_the_cell": 8}, "levels_eV": {"work_function_before_and_after": {"r²SCAN+rVV10": [4.78, 4.98], "RPBE": [4.55, 4.74], "rev-vdW-DF2": [4.87, 5.06]}, "its_change": {"r²SCAN+rVV10": 0.2, "RPBE": 0.19, "rev-vdW-DF2": 0.19}}, "other_structures": {"others_that_r²SCAN+rVV10_relaxed_to_within_0.01_to_0.2_eV_a_cell": 4, "some_with_other_sites_or_bonds (which needn't be the next lowest)": [{"r²SCAN+rVV10_energy_above_this_one_eV_a_cell": 0.23, "added_atoms": "1 O bonded to 1 Ni and 2 Si. Broken bonds of the surface's own: 8. New ones: 6."}]}, "structure": {"about": "Relaxed in r²SCAN+rVV10, in Cartesian Å, and without its 32 deepest atoms.", "cell": [[10.179, 0.0, 0.0], [0.0, 11.095, 0.0], [0.0, 0.0, 26.0]], "added": ["O 2.71 6.87 9.63"], "others": ["Si 10.10 4.17 9.08", "Ni 8.77 2.37 9.02", "Si 9.00 6.68 8.88", "Si 9.39 0.28 8.70", "Si 6.82 7.88 8.68", "Si 3.83 6.02 8.67", "Si 6.60 2.64 8.66", "Si 1.79 7.86 8.61", "Ni 7.84 4.63 8.57", "Ni 10.11 9.18 8.55", "Si 4.16 0.28 8.55", "Ni 4.77 3.95 8.54", "Ni 2.20 4.43 8.52", "Ni 7.60 10.01 8.50", "Ni 5.09 9.33 8.44", "Ni 2.47 9.99 8.40", "Ni 5.13 7.15 7.13", "Ni 5.10 1.78 7.11", "Si 6.07 5.02 7.09", "Ni 7.69 1.14 7.08", "Si 3.29 3.18 7.05", "Si 0.88 10.66 7.04", "Si 6.05 10.72 7.03", "Ni 0.08 7.22 6.98", "Ni 2.61 1.04 6.98", "Ni 0.05 1.69 6.97", "Si 3.50 8.68 6.96", "Si 8.55 8.74 6.96", "Si 8.64 3.31 6.95", "Si 0.84 5.08 6.93", "Ni 7.68 6.57 6.92", "Ni 2.56 6.56 6.76", "Ni 5.02 3.81 5.41", "Ni 5.06 9.40 5.38", "Si 6.71 2.31 5.37", "Ni 2.51 10.04 5.37", "Si 4.17 0.50 5.37", "Ni 10.11 9.39 5.35", "Si 9.24 0.49 5.35", "Si 1.63 2.28 5.35", "Ni 7.58 10.07 5.34", "Si 6.68 7.85 5.34", "Si 4.24 5.97 5.33", "Ni 7.57 4.51 5.32", "Ni 2.50 4.48 5.31", "Si 9.27 5.99 5.30", "Ni 10.13 3.79 5.30", "Si 1.60 7.91 5.26"]}, "run_times": ["r²SCAN+rVV10 relaxation of the starting surface in our DFT code, with other functionals' single points (80 atoms): 3,146 s on 16 vCPUs (Intel Xeon).", "r²SCAN+rVV10 relaxations of a gas in our DFT code, with other functionals' single points, 7 runs (1 to 3 atoms): 29 to 1,726 s each on 8 vCPUs (AMD EPYC).", "r²SCAN+rVV10 relaxations with the treatment undone, in our DFT code (80 atoms): 304 s on 32 vCPUs (Intel Xeon).", "r²SCAN+rVV10 relaxations of the surfaces that products leave behind, in our DFT code, with other functionals' single points, 2 runs (79 atoms): 815 to 1,382 s each on 32 vCPUs (AMD EPYC, Intel Xeon).", "basin hopping on the learned potentials PET-MAD-XS and PET-MAD-S (1.6), 2 runs (81 atoms): 642 to 701 s each on 16 vCPUs (AMD EPYC, Intel Xeon).", "r²SCAN+rVV10 relaxations of a coverage's candidates in our DFT code, with other functionals' single points, 2 runs (81 atoms): 1,278 to 1,594 s each on 32 vCPUs (AMD EPYC, Intel Xeon).", "relaxations with a learned potential, and not DFT (81 atoms): 1 s on one shared H100."]}